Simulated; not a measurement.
{"formula": "Cr3Ni12Al", "space_group": "P4/mmm", "property": "magnetic moments under pressure", "method": {"name": "r²SCAN, from cells of slightly less and more volume with the shape and atoms relaxed, at 0 K", "program": "dft", "known_error": "In our tests of r²SCAN on three strongly magnetic metals, the net moment's fall with pressure was within 12% of the measured one in two of them, but three times too small in YFe₂, and in 29 crystals whose d ln m/d ln V was 1 or more, another meta-GGA found no magnetic order in half, and typically differed by a factor of two in the rest."}, "notes": ["The remaining notes are on the crystal's structure and ground state.", "r²SCAN puts the magnetic metals Cr, Fe and Co too low in energy beside many of their compounds, so one that has been made can seem unstable, most of all where that element is among its competing phases.", "r²SCAN can give a metal moments that are too large, or that the real one lacks, and can choose the wrong order."], "structure": {"cell": {"a": 3.524, "c": 14.119}, "sites": [["Cr", "1a", 0, 0, 0], ["Cr", "2g", 0, 0, 0.2501], ["Ni", "1c", 0.5, 0.5, 0], ["Ni", "1d", 0.5, 0.5, 0.5], ["Ni", "2h", 0.5, 0.5, 0.2509], ["Ni", "4i", 0, 0.5, 0.1257], ["Ni", "4i", 0, 0.5, 0.375], ["Al", "1b", 0, 0, 0.5]], "relaxed_in": "r²SCAN", "starting_structure": "a calculated one from the Alexandria database"}, "values": {"log_moment_slope_with_log_volume": 2.1, "hydrostatic_bulk_modulus_GPa": 195}, "ground_state": {"method": "r²SCAN", "program": "dft", "energy_above_hull_meV_per_atom": 17, "magnetic_order": "ferrimagnetic"}, "notes_on_the_results": {"notes": ["With 2% less and more volume (steps of 0.02 in ln V), and the shape and atoms relaxed, in the same magnetic order, the pressure changes by +4.10 and −3.71 GPa, which is a bulk modulus of 195 GPa. Each 1% of volume changes a by 0.33% and c by 0.34%.", "The integral of the spin density's size, which is 0.71 μB per atom, changes by −4.17% when squeezed and by +4.23% when stretched, so d ln m/d ln V is 2.10. The net moment changes by −0.034 and +0.030 μB per formula unit."]}, "run_times": {"this_property": ["r²SCAN relaxation in a fixed cell, 7 runs (16 atoms, 512 k-points, spin-polarised): from 44 s to 67 s (both of those: 3 steps) on 16 vCPUs (Intel Xeon), summing to 6.2 min."]}}